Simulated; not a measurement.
{"film": "amorphous Y₂O₃", "guest": "Pb", "method": "Plane-wave PAW DFT in our DFT code, at Γ, in fixed periodic cells with one added atom of the guest. Many starts were proposed by a learned potential, and r²SCAN found every structure here, with a cutoff of 330 eV, coarse grids and a held total spin. Energies are single points at those structures, with a free spin and the program's search for lower electronic states, in r²SCAN, r²SCAN+rVV10 and PBEsol at 570 eV, and in HSE06 and DD-PBE0 at 510 eV. (The cutoffs are smooth, and the program's warnings quote their upper ends, 10% higher.) Another method may prefer another site, spin or path than r²SCAN's. DD-PBE0 is PBE0 with 1/ε∞ of exact exchange, here 0.26. A full shell with a wide gap was tested for a magnetic state only in r²SCAN. There is no spin–orbit coupling, and no thermal or zero-point term. A cell's highest filled and lowest empty Kohn–Sham levels are given where they lie at the guest, shifted for its images, which can put them outside the gap.", "cells": "The film is modelled by 6 periodic cells, with no surface, which were chosen from 12 for a low energy and a wide gap. First the learned potential PET-MAD-S 1.6 quenched them from the melt at a median rate of about 600 K/ps, with springs to keep hot anions from pairing. r²SCAN, in an earlier build of our DFT code, then aged each by keeping whichever of over 100 local disturbances lowered it, and r²SCAN+rVV10 relaxed it to zero stress. This record uses 1 of them. Cell 1 is left out, as its film partly crystallised during the searches.", "check_against_measurements": "We found no measured energy of solution or charge level to check these against. Ten ions' bonds in silica, two silicate glasses and As₂Se₃ were a mean of 3.7% from those in X-ray absorption, and mostly too long, which missed our mark of 3%. The measured ions have compensating charges nearby, which these lack, and six are in a glass of another composition.", "known_errors": "Cells scatter by a median 0.14 eV, and in 10 trials another seed's first search moved the stablest energy by a mean of 0.15 eV (each about 6% of a typical one), and at worst by 0.65 eV. In cells four times as large, 9 energies at charge +1 moved by a mean of 0.02 eV (about 1%), 16 at +2 by 0.10 eV (2%), and 10 at higher charges by 0.25 eV (5%), and at worst by 0.53 eV. About a tenth of charged sites have a potential that is centred away from the guest, and can be further off. VASP's r²SCAN, at the same structures, differed from 21 energies of solution by a mean of 0.04 eV (1.5%). A search twice as hard found a site over 0.1 eV lower for 16 of 81 charges, and ended that much higher for 3. Real films have rarer and deeper sites, and other defects, than a few small cells do, and their density may differ.", "film_alone": {"atoms_in_a_cell": {"O": 63, "Y": 42}, "density_g_per_cm3": 5.19, "r²SCAN_permittivity_at_Γ_as_a_median_of_three_cells": {"static": 17.87, "optical": 3.85}, "gap_at_Γ_eV": {"r²SCAN": 4.22, "r²SCAN+rVV10": 4.15, "PBEsol": 3.64, "HSE06": 5.21, "DD-PBE0": 6.03}}, "definitions": "An energy of solution is that of moving one atom from its own crystal (fcc Pb, relaxed in each semilocal method on a dense mesh), or from the vacuum, to the lowest site found in a cell. Any electrons go to or from the middle of that method's gap. A real contact sets another Fermi level, and each eV higher adds the charge × 1 eV, so a negative energy needn't mean that the metal dissolves. A charge is the whole cell's, and needn't be the guest's oxidation state. Its images are corrected by Kumagai and Oba's scheme. Charges from 0 to +4 were tried. A learned potential relaxed over 100 starts in a cell, in its voids and its bonds, and at each charge r²SCAN relaxed the lowest few and some others. The guest replaces no atom, so a slow reaction with the film could end lower. A charge has values only if r²SCAN leaves no loose electron, hole or spin in the film in at least half of the cells, though the film's own bonds may take up or give a pair of electrons. A level under 0 or over the gap lies in a band. Two of the film's atoms count as bonded up to 0.33 Å over their covalent radii's sum, unless both are Si, Ge, B or P and they share two or more N, O or C neighbours. A bond is listed as broken or made only if their distance also changes by over 0.5 Å, and a metal's contacts with metals, Si or Ge aren't listed.", "stablest_charge_at_mid-gap": {"r²SCAN": "+2", "r²SCAN+rVV10": "+2", "PBEsol": "+2", "HSE06": "+2", "DD-PBE0": "+2"}, "references'_moments_μB": {"the_free_atom": 2.0}, "mean_charge_levels_over_the_valence_edge_eV": {"r²SCAN": {"+4/+2": 0.41}, "r²SCAN+rVV10": {"+4/+2": 0.4, "+2/0": 2.78}, "PBEsol": {"+4/+2": 0.13, "+2/0": 2.53}, "HSE06": {"+4/+2": 1.1}, "DD-PBE0": {"+4/+2": 1.54, "+2/0": 3.93}}, "methods_agree_on": {"the_stablest_charge": true, "the_sign_from_its_crystal": true, "the_sign_from_the_free_atom": true}, "by_charge": {"0": {"mean_from_its_crystal_eV": {"r²SCAN+rVV10": 2.61, "PBEsol": 2.45}, "mean_from_the_free_atom_eV": {"r²SCAN+rVV10": -0.49, "PBEsol": -0.89, "HSE06": 0.25, "DD-PBE0": 0.24}, "r²SCAN_lowest_sites": {"cell 2": {"film's_bonds_changed": {"broken": {"Y–O": 15}, "made": {"Y–O": 14}}, "neighbours_Å": "O 2.27, O 2.30, Y 3.15, Y 3.23", "guest's_Bader_charge_e": 0.09, "cell's_moment_μB": 0, "highest_filled_level": {"over_the_film's_valence_edge_eV": 2.33, "share_on_the_guest": 0.4}, "lowest_empty_level": {"over_the_film's_valence_edge_eV": 3.91, "share_on_the_guest": 0.29}}}}}, "doubts": ["Some of these results are doubtful; see the notes after them."], "notes_on_the_results": {"doubts": ["At charge +1 in cell 2, the film ends 0.05 eV lower in r²SCAN once the guest is taken out again, and that gain isn't counted.", "At charge +2 in cell 2, the film ends 0.05 eV lower in r²SCAN once the guest is taken out again, and that gain isn't counted.", "At charge +3 in cell 2, the film ends 0.05 eV lower in r²SCAN once the guest is taken out again, and that gain isn't counted."]}, "run_times": ["the guest's starting places, by geometry alone: 5 s on 4 vCPUs (AMD EPYC 9755).", "relaxations with a learned potential, and not DFT, 10 runs (106 atoms): 4 to 19 s each on one shared H100.", "relaxations at each charge, in r²SCAN at the searches' cutoff, in our DFT code (106 atoms): 138 s on one H100.", "single points in r²SCAN, then r²SCAN+rVV10, then PBEsol, with the search for lower states, in our DFT code, 6 runs (105 to 106 atoms): 120 to 530 s each on 8 vCPUs (AMD EPYC, AMD EPYC 9755).", "single points in HSE06, then DD-PBE0, with the search for lower states, in our DFT code (105 atoms): 14 s on one H200.", "relaxations of the film with the guest taken out, in r²SCAN at the searches' cutoff, in our DFT code (105 atoms): 579 s on 4 vCPUs (AMD EPYC 9755).", "single points in r²SCAN, with the search for lower states, in our DFT code (105 atoms): 542 s on 8 vCPUs (AMD EPYC 9755).", "single points in HSE06, then DD-PBE0, with the search for lower states, in our DFT code, 5 runs (106 atoms): 16 to 51 s each on one H100.", "the free atom in r²SCAN, in our DFT code (1 atoms): 520 s on 8 vCPUs (AMD EPYC).", "the free atom in r²SCAN+rVV10, in our DFT code (1 atoms): 533 s on 8 vCPUs (AMD EPYC).", "the free atom in PBEsol, in our DFT code (1 atoms): 472 s on 8 vCPUs (AMD EPYC).", "the free atom in HSE06, in our DFT code (1 atoms): 110 s on 8 vCPUs (AMD EPYC).", "the free atom in DD-PBE0, in our DFT code (1 atoms): 146 s on 8 vCPUs (AMD EPYC 9755).", "the guest's own crystal, relaxed in r²SCAN, in our DFT code (1 atoms): 16 s on 8 vCPUs (AMD EPYC).", "the guest's own crystal, relaxed in r²SCAN+rVV10, in our DFT code (1 atoms): 16 s on 8 vCPUs (AMD EPYC).", "the guest's own crystal, relaxed in PBEsol, in our DFT code (1 atoms): 12 s on 8 vCPUs (AMD EPYC)."]}